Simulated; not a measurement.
{"material": "TaNi₂ on 6H-SiC(0001)", "family": "contacts to silicon carbide", "design": {"semiconductor": "6H-SiC", "face": "(0001)", "contact": "TaNi2"}, "name": "TaNi₂ on 6H-SiC(0001)", "semiconductor": "6H-SiC", "semiconductor_face": "(0001)", "contact": "TaNi2", "contact_structure": "relaxed from COD 1522278", "contact_space_group": "I4/mmm", "spin": "none, so any magnetic order is left out", "terminating_element": null, "segregated_element": null, "method": "Periodic cells of alternating semiconductor and contact, each with two interfaces and its own orientation of the contact, which takes the strain. The learned potential PET-MAD chose each cell's endings and arrangement. Our DFT code then relaxed all but the semiconductor's middle in r²SCAN (PAW, 480 eV). A barrier joins r²SCAN's Fermi level to the bulk's HSE06 band edges through the electrostatic potential in that middle, with spin–orbit coupling in the valence edge. It is the named face's, and the interface energy is the mean of that face's and the opposite one's. The interface energy is against the bulk semiconductor and the strained contact, whose strain energy is the learned potential's, at the chemical potentials given, which are in the middle of any range that is left free, and against the pure element for any added atoms. That with no reservoir has each cell at the potentials that favour it least, of those that the two crystals allow. A relaxation has settled once its forces are under 0.12 eV/Å and the next step promises under 0.03 eV, or once they are under 0.35 eV/Å and two steps have gained under 0.03 eV.", "check_against_measurements": {"summary": "This method failed its comparison with measurements on such contacts. Against 8 published barriers of cleanly laid or reacted contacts on bare 6H-SiC, it was 0.39 eV off (root mean square), and 0.18 eV too high on average. Seven more, on oxygen-covered 3C-SiC, were 0.71 eV too low. Over all 15, the difference between two contacts was 0.51 eV off, which is worse than the 0.41 eV of predicting none, and had the right sign in only 12 of 23 pairs that differ by 0.2 eV or more. Most compounds, and interface energies, are unchecked. The calculated gaps are 0.11 to 0.14 eV under the measured ones in Hara's thesis (Kyoto University). So these values are this method's, and aren't known to be a real contact's.", "properties": {}}, "notes": ["on this polar face the barrier is rough, as the potential's slope in the semiconductor's middle is followed in a straight line to the face", "every interface is clean and at 0 K; the search lets the outer 3 to 4 Å of each crystal mix, which for a reactive metal can take up most or all of the contact, as that may be only 11 Å thick", "the search is short and can miss the lowest arrangement, and the barriers have no image lowering or band bending", "the k-mesh is shifted to leave out the zone's centre, so states at a band's very edge aren't sampled; a negative barrier means that the Fermi level lies in the band, and its size is rough", "VASP supplied the band edges' small steps from the k-mesh to the true extrema, and the spin–orbit shift", "the search could add or remove outer atoms, so the element that meets the contact needn't be the one that usually ends this face"], "electron_barrier_eV": 1.31, "hole_barrier_eV": 1.6, "hse06_band_gap_eV": 2.91, "interface_energy_J_per_m2": 1.69, "interface_energy_with_no_reservoir_J_per_m2": 2.11, "values_are": "means over the cells", "cells_without_a_result": 0, "barrier_standard_error_eV": 0.19, "barrier_standard_error_is": "from the 0.27 eV by which such a contact's cells usually scatter", "chemical_potentials_against_the_elements_eV": {"Si": -0.36, "C": -0.36, "Ta": -0.48, "Ni": -0.24}, "cells": [{"contact_face": "(110)", "contact_strains_percent": [3.8, 2.1], "area_angstrom2": 73.8, "formula": "C72Ni56Si80Ta28", "electron_barrier_eV": 1.33, "hole_barrier_eV": 1.58, "interface_energy_J_per_m2": 1.7, "rough_electron_barrier_at_the_opposite_face_eV": 1.33, "k_mesh": [4, 4, 1], "largest_force_eV_per_angstrom": 0.048, "relaxation_settled": true, "thickest_mixed_layer_angstrom": 0.0, "contact_atoms": 84, "contact_atoms_over_3.6_angstrom_from_the_semiconductors": 60, "structure_from_the_learned_potential": {"lattice_angstrom": [[9.23, 0.0, 0.0], [-4.615, 7.993, 0.0], [0.819, -1.598, 37.122]], "species": ["Ta", "Ta", "Ta", "Ni", "Ni", "Ni", "Ni", "Ni", "Ni", "Ni", "Ta", "Ni", "Ni", "Ni", "Ni", "Ni", "Ni", "Ta", "Ni", "Ni", "Ni", "Ta", "Ta", "Ta", "Si", "Si", "Si", "Si", "Si", "Si", "Si", "Si", "C", "C", "C", "C", "C", "C", "C", "C", "C", "Si", "Si", "Si", "Si", "Si", "Si", "Si", "Si", "Si", "C", "C", "C", "C", "C", "C", "C", "C", "C", "Si", "Si", "Si", "Si", "Si", "Si", "Si", "Si", "Si", "C", "C", "C", "C", "C", "C", "C", "C", "C", "Si", "Si", "Si", "Si", "Si", "Si", "Si", "Si", "Si", "C", "C", "C", "C", "C", "C", "C", "C", "C", "Si", "Si", "Si", "Si", "Si", "Si", "Si", "Si", "Si", "C", "C", "C", "C", "C", "C", "C", "C", "C", "Si", "Si", "Si", "Si", "Si", "Si", "Si", "Si", "Si", "C", "C", "C", "C", "C", "C", "C", "C", "C", "Si", "Si", "Si", "Si", "Si", "Si", "Si", "Si", "Si", "C", "C", "C", "C", "C", "C", "C", "C", "C", "Si", "Si", "Si", "Si", "Si", "Si", "Si", "Si", "Si", "C", "C", "C", "C", "C", "C", "C", "C", "C", "Si", "Si", "Si", "Si", "Si", "Si", "Si", "Si", "Si", "Ni", "Ni", "Ni", "Ta", "Ta", "Ni", "Ni", "Ta", "Ni", "Ni", "Ta", "Ni", "Ni", "Ni", "Ni", "Ni", "Ni", "Ta", "Ta", "Ta", "Ni", "Ni", "Ni", "Ta", "Ta", "Ta", "Ta", "Ta", "Ni", "Ni", "Ni", "Ni", "Ni", "Ni", "Ni", "Ni", "Ta", "Ta", "Ta", "Ta", "Ni", "Ni", "Ni", "Ni", "Ni", "Ni", "Ni", "Ni", "Ta", "Ta", "Ta", "Ta", "Ni", "Ni", "Ni", "Ni", "Ni", "Ni", "Ni", "Ni"], "cartesian_positions_angstrom": [[-0.348, 5.967, -13.756], [4.255, 6.006, -13.747], [6.568, 1.971, -13.725], [4.031, 0.658, -13.725], [4.043, 3.315, -13.721], [-0.501, 3.312, -13.654], [6.444, 4.611, -13.671], [1.832, 7.32, -13.662], [1.834, 4.651, -13.611], [8.762, 0.644, -13.594], [1.824, 1.977, -13.568], [-2.79, 7.299, -13.596], [4.852, 4.633, -11.759], [0.154, 7.427, -11.745], [0.132, 4.563, -11.629], [7.063, 0.641, -11.573], [4.724, 7.258, -11.531], [4.649, 2.029, -11.56], [2.349, 3.304, -11.462], [7.071, 3.278, -11.485], [2.46, 0.603, -11.468], [-2.198, 5.943, -11.488], [2.318, 5.968, -11.455], [0.078, 1.913, -10.327], [4.08, 4.2, -9.814], [0.004, 6.514, -9.795], [6.541, 1.857, -9.734], [3.346, 7.576, -9.695], [-3.222, 7.566, -9.688], [-1.226, 4.266, -9.664], [2.812, 1.882, -9.665], [1.361, 4.287, -9.61], [4.555, 4.428, -7.956], [0.008, 7.05, -7.927], [0.014, 1.803, -7.908], [6.175, 1.789, -7.874], [3.112, 7.151, -7.858], [-3.088, 7.138, -7.862], [3.074, 1.768, -7.818], [-1.542, 4.42, -7.815], [1.53, 4.426, -7.756], [6.124, 5.328, -7.329], [1.534, 7.988, -7.287], [4.618, 2.664, -7.263], [-1.518, 7.971, -7.26], [3.069, 5.355, -7.248], [-1.5, 2.644, -7.216], [0.011, 0.069, -7.21], [1.512, 2.64, -7.192], [-0.012, 5.312, -7.177], [0.003, 0.011, -5.328], [7.694, 2.658, -5.329], [6.137, 5.328, -5.397], [-1.528, 7.983, -5.361], [1.539, 2.659, -5.313], [-0.007, 5.328, -5.311], [1.529, 7.992, -5.376], [4.618, 2.668, -5.364], [3.08, 5.341, -5.354], [3.076, 7.113, -4.722], [6.152, 1.775, -4.724], [4.615, 4.445, -4.728], [-3.076, 7.101, -4.73], [0.002, 1.78, -4.698], [-1.555, 4.439, -4.722], [0.002, 7.106, -4.713], [3.081, 1.772, -4.72], [1.544, 4.441, -4.711], [3.077, 7.105, -2.831], [6.153, 1.776, -2.831], [4.615, 4.441, -2.831], [-3.077, 7.105, -2.831], [0.0, 1.776, -2.831], [-1.538, 4.441, -2.831], [0.0, 7.105, -2.831], [3.077, 1.776, -2.831], [1.538, 4.441, -2.831], [1.538, 6.217, -2.204], [4.615, 0.888, -2.204], [3.077, 3.553, -2.204], [4.615, 6.217, -2.204], [7.692, 0.888, -2.204], [6.153, 3.553, -2.204], [-1.538, 6.217, -2.204], [1.538, 0.888, -2.204], [0.0, 3.553, -2.204], [1.538, 6.217, -0.317], [4.615, 0.888, -0.317], [3.077, 3.553, -0.317], [4.615, 6.217, -0.317], [7.692, 0.888, -0.317], [6.153, 3.553, -0.317], [-1.538, 6.217, -0.317], [1.538, 0.888, -0.317], [0.0, 3.553, -0.317], [0.0, 0.0, 0.314], [7.692, 2.664, 0.314], [6.153, 5.329, 0.314], [-1.538, 7.993, 0.314], [1.538, 2.664, 0.314], [0.0, 5.329, 0.314], [1.538, 7.993, 0.314], [4.615, 2.664, 0.314], [3.077, 5.329, 0.314], [0.0, 0.0, 2.206], [7.692, 2.664, 2.206], [6.153, 5.329, 2.206], [-1.538, 7.993, 2.206], [1.538, 2.664, 2.206], [0.0, 5.329, 2.206], [1.538, 7.993, 2.206], [4.615, 2.664, 2.206], [3.077, 5.329, 2.206], [1.538, 6.217, 2.831], [4.615, 0.888, 2.831], [3.077, 3.553, 2.831], [4.615, 6.217, 2.831], [7.692, 0.888, 2.831], [6.153, 3.553, 2.831], [-1.538, 6.217, 2.831], [1.538, 0.888, 2.831], [0.0, 3.553, 2.831], [1.544, 6.221, 4.729], [4.614, 0.889, 4.711], [3.077, 3.554, 4.711], [4.609, 6.221, 4.729], [7.692, 0.883, 4.73], [6.148, 3.55, 4.718], [-1.539, 6.225, 4.719], [1.539, 0.889, 4.712], [0.005, 3.549, 4.719], [3.077, 7.106, 5.389], [6.149, 1.768, 5.347], [4.606, 4.442, 5.346], [-3.084, 7.114, 5.348], [0.004, 1.767, 5.35], [-1.539, 4.441, 5.325], [0.006, 7.113, 5.347], [3.077, 1.778, 5.336], [1.547, 4.442, 5.346], [-1.539, 4.442, 7.194], [3.077, 1.78, 7.213], [-3.087, 7.119, 7.236], [0.008, 7.119, 7.234], [6.148, 1.765, 7.235], [4.601, 4.444, 7.233], [0.007, 1.762, 7.24], [1.552, 4.443, 7.233], [3.077, 7.106, 7.332], [7.692, 2.66, 7.817], [0.004, 5.333, 7.812], [6.147, 5.334, 7.817], [-1.539, 8.003, 7.845], [4.612, 2.665, 7.85], [1.543, 2.664, 7.85], [6.138, 0.011, 7.935], [3.077, 5.311, 7.933], [-4.6, 8.002, 7.944], [7.694, 2.659, 9.678], [6.148, 5.334, 9.678], [-0.002, 5.332, 9.674], [-1.541, 8.005, 9.714], [4.617, 2.667, 9.727], [1.54, 2.664, 9.729], [0.015, 0.008, 9.921], [6.134, 0.014, 9.904], [3.076, 5.302, 9.9], [-1.538, 4.442, 10.269], [-0.083, 7.048, 10.418], [1.445, 4.413, 10.423], [-0.017, 1.87, 10.433], [-2.99, 7.044, 10.433], [6.176, 1.864, 10.436], [4.703, 4.414, 10.438], [3.082, 1.777, 10.441], [3.067, 7.097, 10.562], [5.362, 3.067, 12.512], [-1.606, 7.031, 12.556], [0.743, 3.032, 12.545], [0.55, 0.322, 12.587], [5.35, 0.356, 12.622], [0.696, 5.708, 12.575], [5.348, 5.694, 12.605], [2.974, 4.47, 12.664], [7.633, 1.758, 12.667], [3.121, 1.805, 12.696], [-1.66, 4.383, 12.817], [3.038, 7.013, 12.805], [0.319, 1.716, 14.714], [4.905, 1.731, 14.727], [0.276, 7.034, 14.736], [4.903, 7.035, 14.762], [2.6, 3.043, 14.802], [2.728, 0.387, 14.775], [5.023, 4.365, 14.778], [0.468, 4.368, 14.777], [-2.055, 5.768, 14.854], [7.203, 3.011, 14.889], [2.588, 5.717, 14.87], [7.355, 0.415, 14.863], [5.179, 0.384, 16.931], [2.89, 4.366, 16.984], [0.591, 0.384, 16.941], [-1.722, 4.398, 16.976], [5.321, 5.722, 16.925], [7.656, 1.729, 17.019], [0.717, 5.722, 16.922], [3.013, 1.72, 16.968], [5.334, 3.034, 16.925], [3.027, 7.035, 16.998], [0.712, 3.031, 16.928], [-1.596, 7.052, 16.987], [2.715, 0.384, 19.152], [0.409, 4.37, 19.11], [7.327, 0.382, 19.132], [5.028, 4.39, 19.111], [2.567, 5.707, 19.136], [4.879, 1.726, 19.088], [-2.037, 5.735, 19.153], [0.267, 1.717, 19.109], [2.578, 3.025, 19.147], [0.265, 7.036, 19.086], [-2.045, 3.055, 19.142], [-4.348, 7.039, 19.106], [0.573, 0.377, 21.311], [-1.738, 4.395, 21.298], [5.173, 0.388, 21.272], [2.879, 4.363, 21.29], [0.715, 5.729, 21.241], [2.999, 1.714, 21.348], [5.32, 5.75, 21.268], [7.644, 1.735, 21.269], [0.699, 3.019, 21.264], [-1.613, 7.044, 21.351], [5.325, 3.038, 21.245], [3.024, 7.02, 21.271]]}, "structure_relaxed_in_r2scan": {"lattice_angstrom": [[9.23, 0.0, 0.0], [-4.615, 7.993, 0.0], [0.881, -1.577, 37.118]], "species": ["Ta", "Ta", "Ta", "Ni", "Ni", "Ni", "Ni", "Ni", "Ni", "Ni", "Ta", "Ni", "Ni", "Ni", "Ni", "Ni", "Ni", "Ta", "Ni", "Ni", "Ni", "Ta", "Ta", "Ta", "Si", "Si", "Si", "Si", "Si", "Si", "Si", "Si", "C", "C", "C", "C", "C", "C", "C", "C", "C", "Si", "Si", "Si", "Si", "Si", "Si", "Si", "Si", "Si", "C", "C", "C", "C", "C", "C", "C", "C", "C", "Si", "Si", "Si", "Si", "Si", "Si", "Si", "Si", "Si", "C", "C", "C", "C", "C", "C", "C", "C", "C", "Si", "Si", "Si", "Si", "Si", "Si", "Si", "Si", "Si", "C", "C", "C", "C", "C", "C", "C", "C", "C", "Si", "Si", "Si", "Si", "Si", "Si", "Si", "Si", "Si", "C", "C", "C", "C", "C", "C", "C", "C", "C", "Si", "Si", "Si", "Si", "Si", "Si", "Si", "Si", "Si", "C", "C", "C", "C", "C", "C", "C", "C", "C", "Si", "Si", "Si", "Si", "Si", "Si", "Si", "Si", "Si", "C", "C", "C", "C", "C", "C", "C", "C", "C", "Si", "Si", "Si", "Si", "Si", "Si", "Si", "Si", "Si", "C", "C", "C", "C", "C", "C", "C", "C", "C", "Si", "Si", "Si", "Si", "Si", "Si", "Si", "Si", "Si", "Ni", "Ni", "Ni", "Ta", "Ta", "Ni", "Ni", "Ta", "Ni", "Ni", "Ta", "Ni", "Ni", "Ni", "Ni", "Ni", "Ni", "Ta", "Ta", "Ta", "Ni", "Ni", "Ni", "Ta", "Ta", "Ta", "Ta", "Ta", "Ni", "Ni", "Ni", "Ni", "Ni", "Ni", "Ni", "Ni", "Ta", "Ta", "Ta", "Ta", "Ni", "Ni", "Ni", "Ni", "Ni", "Ni", "Ni", "Ni", "Ta", "Ta", "Ta", "Ta", "Ni", "Ni", "Ni", "Ni", "Ni", "Ni", "Ni", "Ni"], "cartesian_positions_angstrom": [[-0.316, 5.949, -13.72], [4.254, 6.008, -13.697], [6.588, 1.958, -13.687], [3.993, 0.643, -13.713], [4.02, 3.315, -13.704], [-0.484, 3.29, -13.634], [6.467, 4.584, -13.668], [1.864, 7.312, -13.633], [1.876, 4.64, -13.576], [8.783, 0.65, -13.523], [1.813, 1.969, -13.528], [-2.752, 7.286, -13.554], [4.904, 4.586, -11.774], [0.154, 7.446, -11.748], [0.12, 4.524, -11.634], [7.075, 0.636, -11.522], [4.718, 7.27, -11.531], [4.63, 2.015, -11.565], [2.343, 3.306, -11.426], [7.076, 3.284, -11.436], [2.446, 0.586, -11.429], [-2.192, 5.94, -11.496], [2.316, 5.951, -11.415], [0.061, 1.878, -10.334], [4.074, 4.299, -9.828], [0.082, 6.506, -9.798], [6.438, 1.855, -9.741], [3.344, 7.509, -9.686], [-3.205, 7.471, -9.692], [-1.227, 4.293, -9.662], [2.832, 1.876, -9.66], [1.344, 4.272, -9.606], [4.551, 4.435, -7.968], [0.018, 7.049, -7.933], [0.013, 1.798, -7.919], [6.177, 1.792, -7.878], [3.119, 7.154, -7.849], [-3.09, 7.141, -7.855], [3.066, 1.77, -7.819], [-1.535, 4.42, -7.819], [1.529, 4.42, -7.76], [6.128, 5.33, -7.329], [1.543, 7.992, -7.281], [4.615, 2.667, -7.274], [-1.519, 7.97, -7.264], [3.066, 5.357, -7.248], [-1.5, 2.642, -7.222], [0.013, 0.068, -7.204], [1.51, 2.638, -7.19], [-0.009, 5.313, -7.171], [0.004, 0.014, -5.322], [7.696, 2.659, -5.33], [6.138, 5.328, -5.395], [-1.525, 7.984, -5.36], [1.538, 2.659, -5.31], [-0.006, 5.331, -5.308], [1.53, 7.994, -5.369], [4.618, 2.673, -5.367], [3.078, 5.341, -5.351], [3.077, 7.114, -4.722], [6.152, 1.778, -4.726], [4.615, 4.446, -4.73], [-3.076, 7.102, -4.731], [0.001, 1.779, -4.698], [-1.554, 4.438, -4.722], [0.003, 7.108, -4.712], [3.082, 1.773, -4.724], [1.543, 4.44, -4.711], [3.077, 7.105, -2.831], [6.153, 1.776, -2.831], [4.615, 4.441, -2.831], [-3.077, 7.105, -2.831], [0.0, 1.776, -2.831], [-1.538, 4.441, -2.831], [0.0, 7.105, -2.831], [3.077, 1.776, -2.831], [1.538, 4.441, -2.831], [1.538, 6.217, -2.204], [4.615, 0.888, -2.204], [3.077, 3.553, -2.204], [4.615, 6.217, -2.204], [7.692, 0.888, -2.204], [6.153, 3.553, -2.204], [-1.538, 6.217, -2.204], [1.538, 0.888, -2.204], [0.0, 3.553, -2.204], [1.538, 6.217, -0.317], [4.615, 0.888, -0.317], [3.077, 3.553, -0.317], [4.615, 6.217, -0.317], [7.692, 0.888, -0.317], [6.153, 3.553, -0.317], [-1.538, 6.217, -0.317], [1.538, 0.888, -0.317], [0.0, 3.553, -0.317], [0.0, 0.0, 0.314], [7.692, 2.664, 0.314], [6.153, 5.329, 0.314], [-1.538, 7.993, 0.314], [1.538, 2.664, 0.314], [0.0, 5.329, 0.314], [1.538, 7.993, 0.314], [4.615, 2.664, 0.314], [3.077, 5.329, 0.314], [0.0, 0.0, 2.206], [7.692, 2.664, 2.206], [6.153, 5.329, 2.206], [-1.538, 7.993, 2.206], [1.538, 2.664, 2.206], [0.0, 5.329, 2.206], [1.538, 7.993, 2.206], [4.615, 2.664, 2.206], [3.077, 5.329, 2.206], [1.538, 6.217, 2.831], [4.615, 0.888, 2.831], [3.077, 3.553, 2.831], [4.615, 6.217, 2.831], [7.692, 0.888, 2.831], [6.153, 3.553, 2.831], [-1.538, 6.217, 2.831], [1.538, 0.888, 2.831], [0.0, 3.553, 2.831], [1.543, 6.218, 4.729], [4.612, 0.886, 4.71], [3.075, 3.549, 4.709], [4.608, 6.218, 4.728], [7.691, 0.878, 4.728], [6.148, 3.547, 4.717], [-1.54, 6.22, 4.719], [1.538, 0.886, 4.711], [0.003, 3.547, 4.719], [3.075, 7.103, 5.388], [6.148, 1.765, 5.342], [4.604, 4.438, 5.342], [-3.085, 7.111, 5.346], [0.002, 1.764, 5.346], [-1.541, 4.438, 5.328], [0.003, 7.111, 5.344], [3.075, 1.774, 5.336], [1.546, 4.438, 5.343], [-1.544, 4.435, 7.197], [3.074, 1.773, 7.217], [-3.09, 7.113, 7.232], [0.003, 7.114, 7.229], [6.145, 1.758, 7.225], [4.598, 4.437, 7.224], [0.003, 1.756, 7.232], [1.548, 4.436, 7.228], [3.073, 7.098, 7.344], [7.687, 2.649, 7.818], [0.002, 5.328, 7.811], [6.14, 5.328, 7.817], [-1.544, 7.992, 7.849], [4.615, 2.66, 7.844], [1.535, 2.658, 7.848], [6.128, 0.008, 7.937], [3.074, 5.296, 7.935], [-4.601, 7.998, 7.944], [7.688, 2.654, 9.675], [6.139, 5.324, 9.671], [-0.007, 5.324, 9.666], [-1.547, 7.994, 9.722], [4.617, 2.66, 9.713], [1.534, 2.657, 9.726], [0.017, 0.005, 9.924], [6.124, 0.008, 9.912], [3.071, 5.282, 9.91], [-1.542, 4.439, 10.283], [-0.088, 7.027, 10.419], [1.428, 4.403, 10.418], [-0.028, 1.872, 10.437], [-3.002, 7.025, 10.433], [6.171, 1.867, 10.438], [4.706, 4.396, 10.446], [3.086, 1.779, 10.445], [3.066, 7.083, 10.574], [5.299, 3.096, 12.506], [-1.641, 7.039, 12.56], [0.708, 3.063, 12.541], [0.559, 0.332, 12.592], [5.32, 0.371, 12.615], [0.673, 5.706, 12.614], [5.287, 5.691, 12.639], [2.952, 4.476, 12.67], [7.596, 1.77, 12.679], [3.075, 1.79, 12.712], [-1.716, 4.38, 12.796], [2.994, 7.034, 12.812], [0.369, 1.727, 14.7], [4.95, 1.731, 14.728], [0.313, 7.06, 14.727], [4.924, 7.069, 14.767], [2.649, 3.084, 14.792], [2.76, 0.397, 14.786], [5.052, 4.383, 14.817], [0.498, 4.389, 14.791], [-2.002, 5.769, 14.841], [7.267, 3.05, 14.896], [2.634, 5.716, 14.861], [7.39, 0.45, 14.868], [5.18, 0.398, 16.951], [2.889, 4.38, 17.005], [0.595, 0.401, 16.962], [-1.719, 4.419, 16.992], [5.309, 5.734, 16.947], [7.635, 1.744, 17.029], [0.696, 5.735, 16.939], [3.0, 1.735, 16.972], [5.321, 3.052, 16.947], [3.0, 7.057, 16.993], [0.684, 3.048, 16.939], [-1.619, 7.07, 17.004], [2.762, 0.398, 19.174], [0.453, 4.386, 19.128], [7.373, 0.398, 19.139], [5.074, 4.405, 19.135], [2.638, 5.714, 19.151], [4.946, 1.732, 19.109], [-1.982, 5.751, 19.172], [0.342, 1.72, 19.131], [2.631, 3.036, 19.16], [0.338, 7.061, 19.11], [-1.971, 3.077, 19.156], [-4.288, 7.058, 19.124], [0.577, 0.385, 21.339], [-1.724, 4.412, 21.322], [5.189, 0.4, 21.308], [2.892, 4.367, 21.313], [0.701, 5.734, 21.265], [2.986, 1.717, 21.372], [5.285, 5.752, 21.308], [7.618, 1.728, 21.274], [0.657, 3.039, 21.292], [-1.629, 7.068, 21.378], [5.313, 3.061, 21.272], [2.984, 7.043, 21.29]]}}, {"contact_face": "(101)", "contact_strains_percent": [4.4, -5.3], "area_angstrom2": 65.6, "formula": "C64Ni48Si71Ta20", "electron_barrier_eV": 1.3, "hole_barrier_eV": 1.61, "interface_energy_J_per_m2": 1.67, "rough_electron_barrier_at_the_opposite_face_eV": 1.39, "k_mesh": [4, 4, 1], "largest_force_eV_per_angstrom": 0.048, "relaxation_settled": true, "thickest_mixed_layer_angstrom": 0.0, "contact_atoms": 68, "contact_atoms_over_3.6_angstrom_from_the_semiconductors": 40, "structure_from_the_learned_potential": {"lattice_angstrom": [[6.153, 0.0, 0.0], [0.0, 10.658, 0.0], [0.231, -1.855, 34.955]], "species": ["Ni", "Ni", "Ni", "Ni", "Ni", "Ta", "Ta", "Ta", "Ta", "Ta", "Ni", "Ni", "Ni", "Ni", "Ni", "Ni", "Ni", "Ni", "Ni", "Ni", "Si", "Si", "Si", "Si", "Si", "Si", "Si", "C", "C", "C", "C", "C", "C", "C", "C", "Si", "Si", "Si", "Si", "Si", "Si", "Si", "Si", "C", "C", "C", "C", "C", "C", "C", "C", "Si", "Si", "Si", "Si", "Si", "Si", "Si", "Si", "C", "C", "C", "C", "C", "C", "C", "C", "Si", "Si", "Si", "Si", "Si", "Si", "Si", "Si", "C", "C", "C", "C", "C", "C", "C", "C", "Si", "Si", "Si", "Si", "Si", "Si", "Si", "Si", "C", "C", "C", "C", "C", "C", "C", "C", "Si", "Si", "Si", "Si", "Si", "Si", "Si", "Si", "C", "C", "C", "C", "C", "C", "C", "C", "Si", "Si", "Si", "Si", "Si", "Si", "Si", "Si", "C", "C", "C", "C", "C", "C", "C", "C", "Si", "Si", "Si", "Si", "Si", "Si", "Si", "Si", "C", "C", "C", "C", "C", "C", "C", "C", "Si", "Si", "Si", "Si", "Si", "Si", "Si", "Si", "Ni", "Ni", "Ni", "Ni", "Ni", "Ni", "Ni", "Ni", "Ta", "Ta", "Ta", "Ta", "Ta", "Ni", "Ni", "Ni", "Ni", "Ni", "Ni", "Ni", "Ni", "Ni", "Ni", "Ta", "Ta", "Ta", "Ta", "Ta", "Ni", "Ni", "Ni", "Ni", "Ni", "Ni", "Ni", "Ni", "Ni", "Ni", "Ta", "Ta", "Ta", "Ta", "Ta", "Ni", "Ni", "Ni", "Ni", "Ni"], "cartesian_positions_angstrom": [[1.768, 2.596, -13.678], [0.412, 9.069, -13.691], [4.222, 0.49, -13.482], [5.225, 4.971, -13.527], [2.995, 6.82, -13.353], [5.721, 2.619, -12.675], [1.637, 0.234, -12.698], [0.589, 6.718, -12.64], [4.314, 8.888, -12.582], [3.015, 4.458, -12.487], [3.55, 2.158, -11.924], [4.573, 6.335, -11.366], [2.267, 8.441, -11.366], [0.233, 4.558, -11.162], [5.6, 0.474, -11.104], [-0.046, 8.634, -11.013], [1.374, 2.156, -10.946], [2.165, 6.056, -10.828], [3.162, 0.119, -10.861], [4.246, 4.056, -9.932], [1.309, 10.049, -9.88], [0.123, 6.706, -9.848], [5.761, 2.341, -9.684], [1.893, 4.152, -9.695], [4.557, 9.583, -9.679], [3.48, 7.382, -9.706], [3.255, 2.003, -9.616], [1.497, 9.816, -7.948], [0.032, 7.047, -7.932], [4.592, 4.418, -7.893], [6.102, 1.845, -7.84], [3.131, 7.129, -7.863], [1.561, 4.408, -7.843], [4.619, 9.761, -7.814], [3.073, 1.769, -7.767], [1.547, 8.004, -7.322], [6.137, 5.27, -7.289], [3.104, 5.323, -7.268], [6.132, 0.051, -7.258], [3.056, 10.648, -7.243], [4.669, 7.978, -7.217], [1.52, 2.658, -7.196], [4.586, 2.71, -7.157], [-0.003, 0.013, -5.357], [3.068, -0.012, -5.349], [1.531, 2.661, -5.317], [-0.001, 5.32, -5.368], [4.605, 2.669, -5.293], [3.076, 5.337, -5.354], [1.54, 8.0, -5.397], [4.638, 7.985, -5.338], [4.618, 9.769, -4.723], [1.531, 9.768, -4.728], [6.146, 1.78, -4.703], [4.612, 4.452, -4.714], [3.069, 1.769, -4.707], [1.539, 4.447, -4.723], [6.17, 7.093, -4.73], [3.079, 7.107, -4.733], [4.615, 9.77, -2.831], [1.538, 9.77, -2.831], [6.153, 1.776, -2.831], [4.615, 4.441, -2.831], [3.077, 1.776, -2.831], [1.538, 4.441, -2.831], [6.153, 7.105, -2.831], [3.077, 7.105, -2.831], [3.077, 8.882, -2.204], [6.153, 8.882, -2.204], [4.615, 0.888, -2.204], [3.077, 3.553, -2.204], [1.538, 0.888, -2.204], [6.153, 3.553, -2.204], [4.615, 6.217, -2.204], [1.538, 6.217, -2.204], [3.077, 8.882, -0.317], [6.153, 8.882, -0.317], [4.615, 0.888, -0.317], [3.077, 3.553, -0.317], [1.538, 0.888, -0.317], [6.153, 3.553, -0.317], [4.615, 6.217, -0.317], [1.538, 6.217, -0.317], [0.0, 0.0, 0.314], [3.077, 0.0, 0.314], [1.538, 2.664, 0.314], [0.0, 5.329, 0.314], [4.615, 2.664, 0.314], [3.077, 5.329, 0.314], [1.538, 7.993, 0.314], [4.615, 7.993, 0.314], [0.0, 0.0, 2.206], [3.077, 0.0, 2.206], [1.538, 2.664, 2.206], [0.0, 5.329, 2.206], [4.615, 2.664, 2.206], [3.077, 5.329, 2.206], [1.538, 7.993, 2.206], [4.615, 7.993, 2.206], [3.077, 8.882, 2.831], [6.153, 8.882, 2.831], [4.615, 0.888, 2.831], [3.077, 3.553, 2.831], [1.538, 0.888, 2.831], [6.153, 3.553, 2.831], [4.615, 6.217, 2.831], [1.538, 6.217, 2.831], [3.075, 8.879, 4.718], [6.152, 8.883, 4.717], [4.616, 0.893, 4.725], [3.078, 3.554, 4.721], [1.538, 0.89, 4.726], [6.156, 3.555, 4.726], [4.615, 6.215, 4.721], [1.538, 6.213, 4.719], [4.612, 9.771, 5.34], [1.537, 9.768, 5.346], [6.156, 1.782, 5.356], [4.614, 4.439, 5.353], [3.075, 1.782, 5.353], [1.544, 4.438, 5.354], [6.155, 7.105, 5.339], [3.075, 7.1, 5.342], [4.605, 9.773, 7.221], [0.002, 7.105, 7.224], [3.073, 7.097, 7.231], [1.534, 9.768, 7.237], [3.073, 1.791, 7.25], [1.55, 4.438, 7.251], [0.004, 1.786, 7.254], [4.615, 4.436, 7.251], [4.609, 7.992, 7.84], [3.072, 0.015, 7.85], [6.139, 0.003, 7.85], [1.54, 7.986, 7.859], [0.011, 5.328, 7.848], [3.081, 5.331, 7.882], [4.615, 2.658, 7.889], [1.54, 2.672, 7.911], [4.604, 7.991, 9.72], [6.115, 10.659, 9.733], [1.537, 7.975, 9.741], [3.068, 0.033, 9.742], [0.022, 5.323, 9.731], [3.085, 5.328, 9.794], [4.626, 2.644, 9.802], [1.534, 2.68, 9.851], [1.512, 9.8, 10.302], [4.682, 4.434, 10.348], [4.592, 9.762, 10.386], [6.114, 7.075, 10.379], [3.122, 7.113, 10.461], [0.008, 1.744, 10.473], [1.53, 4.475, 10.496], [3.06, 1.775, 10.504], [1.458, 8.067, 11.824], [3.413, 5.18, 11.992], [4.449, 2.785, 12.099], [2.055, 10.447, 12.389], [4.121, 9.278, 12.503], [1.172, 5.59, 12.596], [5.362, 7.173, 12.589], [0.172, 1.247, 12.676], [1.786, 3.071, 13.279], [4.027, 0.837, 13.618], [0.264, 9.383, 13.613], [5.248, 4.888, 13.59], [2.947, 7.307, 13.597], [5.6, 2.613, 14.571], [2.921, 4.977, 14.507], [1.684, 0.759, 14.583], [0.64, 6.95, 14.593], [4.21, 9.063, 14.9], [0.779, 4.522, 15.511], [3.171, 2.593, 15.377], [1.884, 8.966, 15.486], [4.521, 6.643, 15.535], [5.685, 0.271, 15.666], [3.333, 0.153, 16.501], [5.926, 8.523, 16.579], [4.63, 4.324, 16.502], [0.962, 2.205, 16.526], [2.18, 6.463, 16.493], [4.765, 2.015, 17.42], [1.172, 10.365, 17.627], [6.108, 6.116, 17.548], [2.375, 4.034, 17.517], [3.563, 8.388, 17.358], [0.08, 3.777, 18.493], [2.589, 1.596, 18.559], [1.41, 7.938, 18.571], [3.761, 5.981, 18.363], [4.98, 10.273, 18.322], [2.83, 9.838, 19.449], [5.192, 7.807, 19.381], [3.948, 3.519, 19.464], [0.275, 1.43, 19.386], [1.558, 5.58, 19.468], [4.247, 1.077, 20.472], [0.434, 9.712, 20.248], [5.308, 5.465, 20.32], [1.694, 3.201, 20.513], [3.004, 7.392, 20.502]]}, "structure_relaxed_in_r2scan": {"lattice_angstrom": [[6.153, 0.0, 0.0], [0.0, 10.658, 0.0], [0.271, -1.885, 34.95]], "species": ["Ni", "Ni", "Ni", "Ni", "Ni", "Ta", "Ta", "Ta", "Ta", "Ta", "Ni", "Ni", "Ni", "Ni", "Ni", "Ni", "Ni", "Ni", "Ni", "Ni", "Si", "Si", "Si", "Si", "Si", "Si", "Si", "C", "C", "C", "C", "C", "C", "C", "C", "Si", "Si", "Si", "Si", "Si", "Si", "Si", "Si", "C", "C", "C", "C", "C", "C", "C", "C", "Si", "Si", "Si", "Si", "Si", "Si", "Si", "Si", "C", "C", "C", "C", "C", "C", "C", "C", "Si", "Si", "Si", "Si", "Si", "Si", "Si", "Si", "C", "C", "C", "C", "C", "C", "C", "C", "Si", "Si", "Si", "Si", "Si", "Si", "Si", "Si", "C", "C", "C", "C", "C", "C", "C", "C", "Si", "Si", "Si", "Si", "Si", "Si", "Si", "Si", "C", "C", "C", "C", "C", "C", "C", "C", "Si", "Si", "Si", "Si", "Si", "Si", "Si", "Si", "C", "C", "C", "C", "C", "C", "C", "C", "Si", "Si", "Si", "Si", "Si", "Si", "Si", "Si", "C", "C", "C", "C", "C", "C", "C", "C", "Si", "Si", "Si", "Si", "Si", "Si", "Si", "Si", "Ni", "Ni", "Ni", "Ni", "Ni", "Ni", "Ni", "Ni", "Ta", "Ta", "Ta", "Ta", "Ta", "Ni", "Ni", "Ni", "Ni", "Ni", "Ni", "Ni", "Ni", "Ni", "Ni", "Ta", "Ta", "Ta", "Ta", "Ta", "Ni", "Ni", "Ni", "Ni", "Ni", "Ni", "Ni", "Ni", "Ni", "Ni", "Ta", "Ta", "Ta", "Ta", "Ta", "Ni", "Ni", "Ni", "Ni", "Ni"], "cartesian_positions_angstrom": [[1.749, 2.637, -13.684], [0.364, 9.112, -13.578], [4.223, 0.519, -13.477], [5.204, 5.001, -13.527], [2.955, 6.855, -13.338], [5.688, 2.664, -12.638], [1.628, 0.306, -12.701], [0.559, 6.747, -12.608], [4.228, 8.898, -12.545], [2.996, 4.458, -12.462], [3.525, 2.164, -11.898], [4.551, 6.304, -11.352], [2.198, 8.432, -11.312], [0.274, 4.605, -11.19], [5.654, 0.426, -11.11], [-0.1, 8.634, -10.977], [1.345, 2.257, -10.957], [2.167, 6.081, -10.823], [3.159, 0.098, -10.853], [4.281, 3.999, -9.948], [1.318, 10.023, -9.858], [0.083, 6.705, -9.846], [5.757, 2.262, -9.674], [1.921, 4.155, -9.698], [4.587, 9.651, -9.641], [3.496, 7.409, -9.723], [3.217, 1.977, -9.614], [1.495, 9.818, -7.946], [0.035, 7.039, -7.948], [4.606, 4.413, -7.89], [6.101, 1.832, -7.84], [3.141, 7.137, -7.887], [1.572, 4.408, -7.858], [4.615, 9.761, -7.8], [3.074, 1.77, -7.77], [1.548, 8.002, -7.333], [6.148, 5.269, -7.29], [3.116, 5.321, -7.28], [6.135, 0.047, -7.244], [3.053, 10.653, -7.234], [4.672, 7.975, -7.216], [1.523, 2.662, -7.2], [4.588, 2.711, -7.162], [0.0, 0.015, -5.349], [3.068, -0.009, -5.341], [1.532, 2.663, -5.32], [0.006, 5.323, -5.368], [4.606, 2.671, -5.293], [3.08, 5.34, -5.361], [1.544, 8.001, -5.401], [4.642, 7.986, -5.339], [4.619, 9.769, -4.722], [1.533, 9.767, -4.726], [6.147, 1.784, -4.703], [4.616, 4.452, -4.717], [3.07, 1.772, -4.707], [1.542, 4.448, -4.725], [6.172, 7.093, -4.73], [3.082, 7.105, -4.735], [4.615, 9.77, -2.831], [1.538, 9.77, -2.831], [6.153, 1.776, -2.831], [4.615, 4.441, -2.831], [3.077, 1.776, -2.831], [1.538, 4.441, -2.831], [6.153, 7.105, -2.831], [3.077, 7.105, -2.831], [3.077, 8.882, -2.204], [6.153, 8.882, -2.204], [4.615, 0.888, -2.204], [3.077, 3.553, -2.204], [1.538, 0.888, -2.204], [6.153, 3.553, -2.204], [4.615, 6.217, -2.204], [1.538, 6.217, -2.204], [3.077, 8.882, -0.317], [6.153, 8.882, -0.317], [4.615, 0.888, -0.317], [3.077, 3.553, -0.317], [1.538, 0.888, -0.317], [6.153, 3.553, -0.317], [4.615, 6.217, -0.317], [1.538, 6.217, -0.317], [0.0, 0.0, 0.314], [3.077, 0.0, 0.314], [1.538, 2.664, 0.314], [0.0, 5.329, 0.314], [4.615, 2.664, 0.314], [3.077, 5.329, 0.314], [1.538, 7.993, 0.314], [4.615, 7.993, 0.314], [0.0, 0.0, 2.206], [3.077, 0.0, 2.206], [1.538, 2.664, 2.206], [0.0, 5.329, 2.206], [4.615, 2.664, 2.206], [3.077, 5.329, 2.206], [1.538, 7.993, 2.206], [4.615, 7.993, 2.206], [3.077, 8.882, 2.831], [6.153, 8.882, 2.831], [4.615, 0.888, 2.831], [3.077, 3.553, 2.831], [1.538, 0.888, 2.831], [6.153, 3.553, 2.831], [4.615, 6.217, 2.831], [1.538, 6.217, 2.831], [3.07, 8.886, 4.716], [6.147, 8.889, 4.716], [4.612, 0.899, 4.724], [3.073, 3.559, 4.717], [1.536, 0.896, 4.725], [6.151, 3.559, 4.721], [4.609, 6.221, 4.719], [1.532, 6.22, 4.716], [4.606, 9.78, 5.34], [1.532, 9.775, 5.348], [6.153, 1.788, 5.354], [4.609, 4.446, 5.347], [3.072, 1.791, 5.354], [1.537, 4.445, 5.347], [6.147, 7.114, 5.339], [3.066, 7.11, 5.342], [4.597, 9.786, 7.22], [-0.013, 7.12, 7.22], [3.058, 7.112, 7.229], [1.526, 9.778, 7.238], [3.069, 1.804, 7.251], [1.537, 4.45, 7.238], [0.002, 1.794, 7.249], [4.608, 4.448, 7.24], [4.593, 8.008, 7.843], [3.063, 0.028, 7.858], [6.133, 0.013, 7.86], [1.521, 7.997, 7.869], [0.0, 5.345, 7.845], [3.069, 5.343, 7.871], [4.618, 2.675, 7.881], [1.533, 2.691, 7.909], [4.584, 8.02, 9.717], [6.12, 10.672, 9.741], [1.513, 7.994, 9.756], [3.06, 0.054, 9.745], [0.002, 5.351, 9.722], [3.07, 5.349, 9.77], [4.64, 2.673, 9.792], [1.529, 2.713, 9.849], [1.51, 9.81, 10.338], [4.658, 4.464, 10.338], [4.584, 9.793, 10.404], [6.076, 7.098, 10.382], [3.115, 7.118, 10.459], [0.015, 1.756, 10.469], [1.514, 4.516, 10.493], [3.064, 1.805, 10.462], [1.475, 7.984, 11.855], [3.469, 5.091, 12.074], [4.398, 2.705, 12.091], [2.089, 10.323, 12.433], [4.184, 9.261, 12.516], [1.241, 5.486, 12.661], [5.385, 7.103, 12.596], [0.212, 1.231, 12.679], [1.841, 3.032, 13.299], [4.043, 0.808, 13.611], [0.277, 9.358, 13.628], [5.273, 4.843, 13.626], [2.981, 7.242, 13.602], [5.62, 2.568, 14.591], [2.955, 4.921, 14.61], [1.712, 0.721, 14.591], [0.649, 6.944, 14.581], [4.24, 9.0, 14.906], [0.781, 4.513, 15.518], [3.212, 2.538, 15.446], [1.927, 8.944, 15.483], [4.546, 6.62, 15.541], [5.697, 0.26, 15.652], [3.369, 0.116, 16.5], [5.963, 8.519, 16.583], [4.654, 4.298, 16.541], [0.97, 2.194, 16.527], [2.195, 6.45, 16.505], [4.81, 1.96, 17.463], [1.188, 10.373, 17.603], [6.119, 6.105, 17.564], [2.354, 4.046, 17.517], [3.601, 8.339, 17.38], [0.075, 3.777, 18.547], [2.595, 1.614, 18.544], [1.423, 7.944, 18.577], [3.77, 5.946, 18.417], [5.014, 10.233, 18.361], [2.856, 9.842, 19.435], [5.218, 7.775, 19.405], [3.944, 3.508, 19.474], [0.292, 1.401, 19.401], [1.548, 5.587, 19.495], [4.268, 1.084, 20.448], [0.48, 9.683, 20.238], [5.315, 5.451, 20.367], [1.694, 3.189, 20.539], [3.003, 7.405, 20.484]]}}], "notes_on_the_results": {"notes": ["the search could add or remove atoms at the chemical potentials given, as if from a reservoir, and the interface energy includes what that gained; had the two crystals been their only source, with pure elements left over, the same cells would give 2.11 J/m², or less if those elements reacted in turn"]}, "run_times": ["structure search with the learned potential PET-MAD, 3 runs (195 to 236 atoms): 1,016 to 1,249 s each on 16 vCPUs (AMD EPYC).", "r²SCAN relaxation in our DFT code, 2 runs (203 to 236 atoms): 254 to 642 s each on 16 vCPUs (AMD EPYC).", "r²SCAN single point in our DFT code (236 atoms): 3,010 s on 16 vCPUs (AMD EPYC).", "r²SCAN single point in our DFT code (203 atoms): 269 s on 16 vCPUs (AMD EPYC)."]}